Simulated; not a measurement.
{"formula": "CrTi3Sn2(PO4)6", "space_group": "R3", "property": "relaxed structure and formation energy", "method": {"name": "r²SCAN+U (U = 1 eV on Cr and 1.4 eV on Ti)", "program": "dft", "known_error": "On oxides and halides with a U in our tests, it missed measured formation enthalpies by 0.03 eV per atom and volumes by 1% on average. Its competing phases and elements may have used one too. Put on one zero, their energies agreed within 0.13 meV per atom in nine of ten, but about one magnetic run in fifty ended in another state."}, "notes": ["DFT took every step of the relaxation. No distortion of lower symmetry was looked for, except any that an order of spins or orbitals brings, so the crystal may be unstable against one.", "The values with spin–orbit coupling rest on a further run, with no atom moved and the spins started along c. All the others leave it out.", "The hull is built from a list of measured and predicted phases of these elements, in the same method. Most of those were relaxed by a learned potential and then loosely by DFT, which in a few left the potential's cell as it was.", "The energies of the metals with a U, and of O₂, F₂ and Cl₂, each have a shift that is fitted to measured formation enthalpies.", "A label such as Ti1 counts that element's sites, in the structure's order.", "The formation energy is relative to Cr's fitted energy, Ti's fitted energy, grey Sn, black P (measured enthalpies usually start from red P or else from white P, which lies higher) and O₂'s fitted energy.", "In our tests on oxides, the gap in r²SCAN with a U missed measured ones by 0.5 eV on average, and was about as often too wide as too narrow.", "r²SCAN+U can choose the wrong magnetic order, or give one to a crystal that really has none."], "caution": "Some of these results are doubtful; see the notes after them.", "values": {"formation_energy_eV_per_atom": -2.601, "energy_above_hull_meV_per_atom": 7, "band_gap_eV": 0.44, "gap_is_direct": true, "least_direct_gap_eV": 0.44, "density_g_per_cm3": 3.54, "volume_Å3_per_atom": 13.07, "magnetic_order": "ferromagnetic", "kind_of_order_is_decided_in_this_method": false, "net_moment_μB_per_formula_unit": 4.0, "formation_energy_with_spin_orbit_eV_per_atom": -2.6, "band_gap_with_spin_orbit_eV": 0.44, "dimensions_of_bonding": 3, "is_polar": true, "nearest_neighbours_Å": {"P–O": 1.5, "Ti–O": 1.86, "Cr–O": 1.92, "Sn–O": 2.24}, "neighbours": {"Cr": "6 O (3 at 1.92 and 3 at 2.06 Å) [CrO₆ octahedron, angles 79 to 95°]", "Ti1 and Ti2": "6 O at 1.86 to 2.07 Å [TiO₆ octahedron, uneven bonds, angles 76 to 97°]", "Ti3": "6 O (3 at 2.02 and 3 at 2.04 Å) [TiO₆ octahedron]", "Sn1 and Sn2": "3 O at 2.24 to 2.25 Å [SnO₃, with angles of 69 and 71°]", "P1 and P2": "4 O at 1.50 to 1.57 Å", "O1, O3, O4, O5 and O6": "1 P at 1.50 to 1.55 Å and 1 Ti at 1.86 to 2.04 Å (P–O–Ti 145 to 155°)", "O2": "1 P at 1.53 Å and 1 Cr at 1.92 Å (P–O–Cr 138°)", "O7": "1 P at 1.57 Å, 1 Ti at 2.07 Å and 1 Sn at 2.25 Å", "O8": "1 P at 1.56 Å, 1 Cr at 2.06 Å and 1 Sn at 2.24 Å"}, "shortest_distances_of_other_pairs_Å": {"Cr–Sn": 3.07, "Ti–Sn": 3.15}, "lowest_mixture_of_other_formulas": [{"formula": "Ti4Sn(PO4)6", "space_group": "R-3", "share_of_atoms": 0.729, "formation_energy_eV_per_atom": -2.755, "structure_is_by_analogy": true}, {"formula": "CrPO4", "space_group": "Imma", "share_of_atoms": 0.167, "formation_energy_eV_per_atom": -2.47, "structure_is_from": "the Materials Project"}, {"formula": "Sn3(PO4)2", "space_group": "P2_1/c", "share_of_atoms": 0.09, "formation_energy_eV_per_atom": -2.084, "structure_is_from": "the Materials Project"}, {"formula": "Sn", "share_of_atoms": 0.014}], "energy_above_that_mixture_meV_per_atom": 7, "lower_form_from_a_second_start": {"space_group": "R3", "cell": {"a": 8.41, "c": 23.268}, "sites": [["Cr", "3a", 0, 0, 0.0091], ["Ti", "3a", 0, 0, 0.1992], ["Ti", "3a", 0, 0, 0.498], ["Ti", "3a", 0, 0, 0.7058], ["Sn", "3a", 0, 0, 0.3338], ["Sn", "3a", 0, 0, 0.8766], ["P", "9b", 0.0025, 0.7179, 0.6035], ["P", "9b", 0.0009, 0.2858, 0.1024], ["O", "9b", 0.0183, 0.8182, 0.5478], ["O", "9b", 0.0738, 0.2191, 0.0532], ["O", "9b", 0.044, 0.205, 0.7507], ["O", "9b", -0.0045, 0.8154, 0.2639], ["O", "9b", 0.1725, 0.7145, 0.3221], ["O", "9b", 0.1605, 0.4458, 0.8241], ["O", "9b", 0.1516, 0.4831, 0.1161], ["O", "9b", 0.1906, 0.7256, 0.6132]]}}, "structure": {"cell": {"a": 8.419, "c": 22.997}, "sites": [["Cr", "3a", 0, 0, 0.006], ["Ti", "3a", 0, 0, 0.2047], ["Ti", "3a", 0, 0, 0.5061], ["Ti", "3a", 0, 0, 0.7056], ["Sn", "3a", 0, 0, 0.3692], ["Sn", "3a", 0, 0, 0.8726], ["P", "9b", 0.0003, 0.7096, 0.6035], ["P", "9b", 0.0073, 0.2851, 0.101], ["O", "9b", 0.0249, 0.8243, 0.5479], ["O", "9b", 0.0773, 0.2207, 0.05], ["O", "9b", 0.0603, 0.2181, 0.7571], ["O", "9b", -0.0153, 0.8075, 0.2569], ["O", "9b", 0.1654, 0.7222, 0.3227], ["O", "9b", 0.1455, 0.4777, 0.8249], ["O", "9b", 0.1579, 0.4914, 0.1097], ["O", "9b", 0.1921, 0.7262, 0.6117]], "relaxed_in": "r²SCAN+U (U = 1 eV on Cr and 1.4 eV on Ti)", "before_relaxation": {"source": "a calculated one from the Materials Project", "space_group": "R3", "cell": {"a": 8.634, "c": 22.525}, "sites": [["Cr", "3a", 0, 0, 0], ["Ti", "3a", 0, 0, 0.2042], ["Ti", "3a", 0, 0, 0.5019], ["Ti", "3a", 0, 0, 0.7061], ["Sn", "3a", 0, 0, 0.3545], ["Sn", "3a", 0, 0, 0.856], ["P", "9b", 0.0002, 0.7118, 0.6035], ["P", "9b", 0.0007, 0.2866, 0.102], ["O", "9b", 0.0168, 0.8191, 0.5468], ["O", "9b", 0.0234, 0.2031, 0.0456], ["O", "9b", 0.0264, 0.1919, 0.7653], ["O", "9b", 0.0267, 0.8361, 0.2653], ["O", "9b", 0.1526, 0.6845, 0.3268], ["O", "9b", 0.1547, 0.4701, 0.8261], ["O", "9b", 0.168, 0.4764, 0.1082], ["O", "9b", 0.1693, 0.6933, 0.6067]]}}, "notes_on_the_results": {"notes": ["A second start reached a lower form with another magnetic state, so the kind of order isn't decided.", "The lowest orders that were compared lie within 1 meV per magnetic atom of each other, so in this method the crystal would order only below about 10 K, if at all, unless other pairs of spins couple more strongly.", "The crystal's relaxation moved far from the starting structure.", "Through its 6 O, Cr shares a face with 1 Sn, and corners with 6 P. Through their 6 O, Ti1 and Ti3 each share corners with 6 P. Through its 6 O, Ti2 shares a face with 1 Sn, and corners with 6 P. Through its 3 O, Sn1 shares a face with 1 Ti, and corners with 3 P. Through its 3 O, Sn2 shares a face with 1 Cr, and corners with 3 P. Through its 4 O, each P shares corners with 1 Cr, 3 Ti and 1 Sn.", "Started from a learned potential's guess instead, DFT relaxes the crystal into another form, with space group R3 and 13.20 Å³ per atom, which is 5 meV per atom lower. That form is ferrimagnetic, with moments of up to 2.40 μB within atomic spheres.", "Neighbours in that form: Cr has 6 O (3 at 1.92 and 3 at 2.10 Å) [CrO₆ octahedron, angles 77 to 95°]. Ti1 has 6 O (3 at 1.95 and 3 at 2.15 Å) [TiO₆ octahedron, uneven bonds, angles 76 to 100°]. Ti2 and Ti3 have 6 O at 1.89 to 1.98 Å [TiO₆ octahedron]. Sn1 and Sn2 have 3 O at 2.22 to 2.24 Å [distorted SnO₃ trigonal pyramid]. P1 and P2 have 4 O at 1.51 to 1.57 Å. O1, O3, O5, O6 and O7 have 1 P at 1.51 to 1.54 Å and 1 Ti at 1.89 to 1.98 Å (P–O–Ti 142 to 160°). O2 has 1 P at 1.53 Å and 1 Cr at 1.92 Å (P–O–Cr 139°). O4 has 1 P at 1.55 Å, 1 Ti at 2.15 Å and 1 Sn at 2.24 Å. O8 has 1 P at 1.57 Å, 1 Cr at 2.10 Å and 1 Sn at 2.22 Å. The shortest Cr–Sn distance is 3.08 Å and Ti–Sn 3.13 Å.", "The other values and the later notes are of the crystal, and not of that form.", "Another structure of this formula, one from the Materials Project in space group R3 too but with its atoms arranged differently, lies 5 meV per atom below the crystal. That structure has a formation energy of −2.607 eV per atom and 13.2 Å³ per atom, and is listed with 36 atoms in its primitive cell. On its own mesh of k-points, that structure's gap is 0.9 eV in r²SCAN+U (a full calculation may find another magnetic order, and a gap that differs by about 1 eV).", "The magnetic order is undecided, since the lowest states are too close to rank with confidence.", "Occupations of the d shells' natural orbitals, out of 1 for each spin, with U = 1 eV on Cr and 1.4 eV on Ti: Cr, majority 0.98, 0.97 × 2, 0.27 × 2 and minority 0.22 × 2, 0.08 × 3; Ti1, 0.27 × 2, 0.17 × 2, 0.16 in both spins; Ti2, majority 0.26 × 2, 0.24, 0.16 × 2 and minority 0.26 × 2, 0.16 × 2, 0.14; Ti3, majority 0.91, 0.20 × 2, 0.10 × 2 and minority 0.19 × 2, 0.09 × 2, 0.07.", "The electrons with a U may settle in several states, and this is the lowest that a search found in this cell.", "The band gap is direct, at the zone-boundary point k = (0, 0.5, 1). Both edges of the gap belong to the majority spin. Here k is in the reciprocal axes of the conventional cell."]}, "run_times": {"relaxation_and_ground_state": ["The learned potential PET-OMat, first guess at the structure, which DFT may not use (36 atoms): 19 s on 4 vCPUs (AMD EPYC).", "r²SCAN+U single point, 31 runs (spin-polarised): from 19 s (36 atoms, 25 k-points) to 6.2 min (72 atoms, 64 k-points) on 16 vCPUs (AMD EPYC), summing to 51 min.", "r²SCAN+U single point, 4 runs (36 atoms, 16 k-points, spin-polarised, light settings): 23 to 41 s each on 4 vCPUs (AMD EPYC), summing to 2.0 min.", "r²SCAN+U search for the lowest filling of the orbitals, 4 runs (36 atoms, 9 k-points, spin-polarised, light settings): 28 s to 8.8 min each on 4 vCPUs (AMD EPYC), summing to 17 min.", "r²SCAN+U relaxation, 3 runs (36 atoms, spin-polarised): from 74 s (50 k-points, 7 steps) to 3.1 min (98 k-points, 12 steps) on 16 vCPUs (AMD EPYC), summing to 7.2 min.", "r²SCAN+U single point, 2 runs (36 atoms, 50 k-points, light settings): 29 to 52 s each on 16 vCPUs (AMD EPYC).", "r²SCAN+U single point with band energies, 3 runs (36 atoms, spin-polarised): from 34 s (3×3×3 k-mesh, bands at 15 k-points) to 93 s (98 k-points, bands at 70 k-points) on 16 vCPUs (AMD EPYC), summing to 3.2 min.", "r²SCAN+U+SOC single point with band energies (36 atoms, 3×3×3 k-mesh, bands at 15 k-points): 5.9 min on 16 vCPUs (AMD EPYC).", "Together these used 20 vCPU-hours."]}}